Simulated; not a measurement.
{"formula": "BaRhGa6", "space_group": "P4/mmm", "property": "orbital make-up of the electronic states", "method": {"name": "r²SCAN, with Löwdin's projections of the states", "program": "our DFT code", "known_error": "In our tests on 61 crystals, our DFT code and VASP agreed within 0.05 eV on a centre and 1 point on a share nine times in ten, but another choice of orbitals often changes a share by 10 to 60% of itself, and typically moves a centre by 0.1 eV, or by 0.3 for an early metal's d and 0.7 for a metal's p."}, "notes": ["Our DFT code projects the states on free atoms' orbitals, made orthogonal by Löwdin's method, and our own script averages over energy, so counts and shares are approximate.", "A shell's centre is the mean energy of the middle 80% of its filled states, over all its element's atoms, and its marks are the means around their 10% and 90% points. Its count includes its share of the bonds, so a formally empty shell has one too.", "Energies are from the Fermi level, and states are counted down to −12 eV, or −17 for Ba 5p, Ga 4s and Ga 4p. A shell may have gaps between its marks, so its centre is a mean and needn't be a level. Weight in a distant band can pull a mark far out, and the centre too.", "Densities of states are of both spins, and are converged to about 5%, except beside narrow peaks and in dips. Those at the Fermi level are averaged over about 0.1 eV, so beside a steep edge they take in its tail.", "The rest of the states lies in shells that aren't named, such as most elements' outer s, or in no orbital, as between the atoms. Most metals' empty p shells aren't projected on, so their neighbours' counts and shares take in part of that weight.", "The empty d shell of Ba is projected on for the shares, and not for the counts.", "The d shell of Ba is wide enough to take in part of the neighbours' states, so its weight at the Fermi level can be too high.", "These states are calculated without spin–orbit coupling, which would split Ba 5p."], "values": {"filled_shells": {"Ba 5p": {"electrons_per_atom": 5.9, "centre_eV": -13.37, "lower_mark_eV": -13.6, "upper_mark_eV": -11.5}, "Rh 4d": {"electrons_per_atom": 8.4, "centre_eV": -2.45, "lower_mark_eV": -4.4, "upper_mark_eV": -1.0}, "Ga 4s": {"electrons_per_atom": 1.1, "centre_eV": -6.4, "lower_mark_eV": -9.3, "upper_mark_eV": -2.4}, "Ga 4p": {"electrons_per_atom": 2.1, "centre_eV": -3.27, "lower_mark_eV": -8.5, "upper_mark_eV": -0.6}}, "states_at_the_fermi_level_per_eV_per_atom": 0.37, "mean_states_per_eV_per_atom_in_ranges_from_the_fermi_level": {"−1.5 to 0 eV": 0.54, "−0.3 to 0 eV": 0.38, "0 to 0.3 eV": 0.32, "0 to 1.5 eV": 0.28}, "shares_at_the_fermi_level_percent": {"Ga 4p": 62, "Ba 5d": 14, "Rh 4d": 14, "Ga 4s": 6, "the rest": 3}, "states_at_the_fermi_level_per_eV_per_atom_of_its_element": {"Ba 5d": 0.43, "Rh 4d": 0.41, "Ga 4s": 0.03, "Ga 4p": 0.31}}, "structure": {"cell": {"a": 4.397, "c": 8.224}, "sites": [["Ba", "1a", 0, 0, 0], ["Rh", "1b", 0, 0, 0.5], ["Ga", "2h", 0.5, 0.5, 0.1565], ["Ga", "4i", 0, 0.5, 0.3383]], "relaxed_in": "r²SCAN", "starting_structure": "a calculated one from the Alexandria database"}, "ground_state": {"method": "r²SCAN", "program": "our DFT code", "energy_above_hull_meV_per_atom": 33, "magnetic_order": "none"}, "notes_on_the_results": {"notes": ["Within 1.5 eV of the Fermi level the density of states, per eV and atom and averaged over about 0.1 eV, is highest (0.88) at the lower end of that range. Within 1.5 eV of the Fermi level it is lowest (0.18) at +1.15 eV."]}, "run_times": {"this_property": ["Our DFT code, r²SCAN single point with density of states, 2 runs (8 atoms, 320 k-points, 1,800-point k-mesh for the density of states): 14 to 16 s each on 16 vCPUs (AMD EPYC).", "Of these, the runs added for the analysis of the shells (methods run: r²SCAN) used 4.3 vCPU-minutes.", "Of these, the runs added for the analysis of the Fermi level (methods run: r²SCAN) used 3.7 vCPU-minutes.", "A calculation may also rest on runs that weren't added for it."]}}